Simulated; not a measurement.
{"formula": "EuDy2S4", "space_group": "Pnma", "property": "orbital make-up of the electronic states", "method": {"name": "r²SCAN, with Löwdin's projections of the states", "program": "our DFT code", "known_error": "In our tests on 61 crystals, our DFT code and VASP agreed within 0.05 eV on a centre and 1 point on a share nine times in ten, but another choice of orbitals often changes a share by 10 to 60% of itself, and typically moves a centre by 0.1 eV, or by 0.3 for an early metal's d and 0.7 for a metal's p."}, "notes": ["Our DFT code projects the states on free atoms' orbitals, made orthogonal by Löwdin's method, and our own script averages over energy, so counts and shares are approximate.", "A shell's centre is the mean energy of the middle 80% of its filled states, over all its element's atoms, and its marks are the means around their 10% and 90% points. Its count includes its share of the bonds, so a formally empty shell has one too.", "The shares of the highest filled and the lowest empty state are means over any states that are degenerate with them. Those within 0.3 eV can differ, since a flatter band nearby can outweigh that state.", "The rest of the states lies in shells that aren't named, such as most elements' outer s, or in no orbital, as between the atoms. Most metals' empty p shells aren't projected on, so their neighbours' counts and shares take in part of that weight.", "The d shells of Eu and Dy are wide enough to take in part of the neighbours' states, so their weight in the filled states can be too high.", "These states are calculated without spin–orbit coupling, which would split Eu 4f.", "The remaining notes are on the crystal's structure and ground state.", "Dy is calculated as trivalent, with its 4f electrons held in the core, so their moment and levels are left out. Its PAW file is pslibrary's, regenerated with an added f projector that was set by agreement with VASP.", "r²SCAN can make the volume of a compound of divalent Eu 5% too small.", "r²SCAN puts europium's filled 4f states too high, so the real gap may be much wider than r²SCAN's.", "r²SCAN can choose the wrong magnetic order, or give one to a crystal that really has none."], "caution": "The crystal's structure or ground state is in some doubt; see the notes after the results.", "structure": {"cell": {"a": 11.885, "b": 3.965, "c": 14.248}, "sites": [["Eu", "4c", 0.2432, 0.25, 0.1617], ["Dy", "4c", 0.0693, 0.25, 0.3896], ["Dy", "4c", 0.0813, 0.25, 0.8994], ["S", "4c", 0.0869, 0.25, 0.5797], ["S", "4c", 0.2919, 0.25, 0.8212], ["S", "4c", 0.3673, 0.25, 0.5281], ["S", "4c", 0.478, 0.25, 0.2843]], "relaxed_in": "r²SCAN", "starting_structure": "a calculated one from the Materials Project"}, "values": {"filled_shells": {"Eu 5d": {"electrons_per_atom": 1.3, "centre_eV": null, "lower_mark_eV": null, "upper_mark_eV": -2.8}, "Eu 4f": {"electrons_per_atom": 6.9, "centre_eV": -0.07, "lower_mark_eV": -0.1, "upper_mark_eV": 0.0}, "Dy 5d": {"electrons_per_atom": 1.8, "centre_eV": null, "lower_mark_eV": null, "upper_mark_eV": -3.0}, "S 3p": {"electrons_per_atom": 4.7, "centre_eV": -3.77, "lower_mark_eV": -5.1, "upper_mark_eV": -2.6}}, "shares_within_0.3_eV_of_the_valence_band_top_percent": {"Eu 4f": 98, "Dy 5d": 1, "S 3p": 1, "Eu 5d": 1}, "shares_within_0.3_eV_of_the_conduction_band_bottom_percent": {"Dy 5d": 45, "Eu 5d": 26, "Eu 4f": 17, "S 3p": 7, "the rest": 6}, "shares_of_the_highest_filled_state_percent": {"Eu 4f": 98, "S 3p": 1}, "shares_of_the_lowest_empty_state_percent": {"Dy 5d": 36, "Eu 4f": 33, "Eu 5d": 21, "S 3p": 4, "the rest": 6}}, "ground_state": {"method": "r²SCAN", "program": "our DFT code", "energy_above_hull_meV_per_atom": 0, "magnetic_order_without_the_4f_moments_of_Dy": "antiferromagnetic", "kind_of_order_is_decided_in_this_method": false}, "notes_on_the_results": {"notes": ["Part of Eu 5d lies far down, among the s bands, which pull its lower mark down to −13.5 eV, and can pull its centre too, which comes out at −5.63 eV, so neither is given as a value.", "Part of Dy 5d lies far down, among the s bands, which pull its lower mark down to −13.4 eV, and can pull its centre too, which comes out at −5.11 eV, so neither is given as a value.", "Energies are from the valence-band top, and states are counted down to −12 eV, or −17 for Eu 5d, Dy 5d and S 3p. A shell may have gaps between its marks, so its centre is a mean and needn't be a level. Weight in a distant band can pull a mark far out, and the centre too.", "The remaining notes are on the crystal's structure and ground state.", "Learned potentials relaxed some other structures of this formula and put them higher, and DFT didn't calculate them, so one may still be lower.", "The magnetic order is undecided, since the lowest states are too close to rank with confidence."]}, "run_times": {"this_property": ["Our DFT code, r²SCAN single point with density of states (28 atoms, 72 k-points, 280-point k-mesh for the density of states, spin-polarised): 6.3 min on 16 vCPUs (AMD EPYC)."]}}